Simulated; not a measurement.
{"material": "amorphous Ge₁₀Se₅₇S₃₃", "family": "selector and phase-change alloys", "design": {"base": "Se", "second": "Ge", "second_percent": 10, "third": "S", "third_percent": 33, "fourth": null, "fourth_percent": 0}, "nominal_atomic_percent": {"Ge": 10.0, "S": 33.0, "Se": 57.0}, "method": "One cell of this glass, which learned potentials quenched from the melt and DFT then relaxed. One cell's values scatter about the glass's. The melts were cooled under a load, which was chosen to bring six trial glasses near their measured densities. So fast a quench leaves more disorder than a real glass has, and the composition may really crystallise or unmix. VASP then calculated the cells in r²SCAN+rVV10 at one k-point, without spin. A cell counts as relaxed if no force is over 0.15 eV/Å. A learned potential proposes how the ions follow a strain or a field, and directions in which it slides are pinned. That can leave one cell's modulus a fifth too high. The moduli are Voigt's averages, an upper bound. Neighbours are counted within 0.4 Å of the sum of their covalent radii but not across four-membered rings, and their means are over the atoms. The mean bond length averages each kind of bond's median. The formation energy is from the elements' crystals and molecules, whose runs had their own cutoff and k-meshes, with no correction. The electrons' responses are plain r²SCAN's. The spectrum is of independent electrons on a finer mesh, with the empty bands raised by HSE06's shift. Tauc's line is fitted where α is 100,000 to 400,000 per cm. The index is at 1550 nm, from that spectrum alone. The index leaves out the defects' absorption, below the Tauc gap or under 0.25 eV in r²SCAN. A nearly gapless cell's index can be a fifth from the others'.", "check_against_measurements": {"summary": "Against measurements on chalcogenide films and glasses, this method's mean error, and its root-mean-square error in a change, were: density 3% low and 4% (32 cases, and 1 with no value); Young's modulus 14% low and 20% (32 cases); index 7% high and 11% (18 cases); dielectric constant κ 4% high and 24% (8 cases, and 2 with no value); Tauc gap 22% low and 29% (27 cases). Over amorphous materials of all sorts, they were 1% high and 2% for 50 bond lengths, and 1% high and 13% for 53 coordination numbers. Between like materials the Tauc gap did no better than predicting no change. There were too few cases to judge dielectric constant κ. No formation energy or thermal conductivity was compared.", "properties": {"density": {"bar": "met", "least_change_taken_as_resolved": "10%"}, "Young's modulus": {"bar": "missed, with an error in a change of 20%, against a bar of 13% and 44% for predicting no change", "least_change_taken_as_resolved": "22%"}, "refractive index": {"bar": "missed, with an error in a change of 11%, against a bar of 3.5% and 22% for predicting no change", "least_change_taken_as_resolved": "13%"}, "mean bond length": {"bar": "missed, with an error in a change of 2.7% among films, against a bar of 2% and 22% for predicting no change", "least_change_taken_as_resolved": "4%"}, "mean coordination number": {"bar": "missed, with an error in a change of 13% (15% among films), against a bar of 10% and 69% for predicting no change", "least_change_taken_as_resolved": "17%"}}, "failed": {"Tauc gap, between like materials": "an error in a change of 29%, against a bar of 9% and 24% for predicting no change"}}, "atoms_in_the_cell": {"Ge": 10, "S": 33, "Se": 57}, "density_g_per_cm3": 3.471, "youngs_modulus_gpa": 11.224, "mean_coordination": 2.2, "mean_bond_length_angstrom": 2.277, "formation_energy_ev_per_atom": -0.001, "refractive_index": 2.332, "tauc_gap_ev": 1.805, "bulk_modulus_gpa": 9.715, "shear_modulus_gpa": 4.292, "hse06_gap_between_levels_at_gamma_ev": 2.064, "failures": ["It gave no response to a field. The electrons didn't reach self-consistency."], "structure_from_the_learned_potential": {"cubic_cell_side_angstrom": 14.348, "positions_angstrom": {"Ge": [[12.713, 8.114, 9.875], [9.911, 7.901, 12.063], [0.617, 4.185, 1.732], [1.079, 3.955, 13.244], [11.012, 9.266, 0.746], [7.516, 6.354, 11.294], [7.462, 6.589, 7.888], [9.564, 4.3, 5.671], [0.47, 5.532, 10.099], [1.778, 2.421, 4.105]], "S": [[9.689, 5.911, 11.025], [10.797, 7.319, 14.012], [5.383, 9.608, 3.237], [6.661, 4.915, 12.776], [4.659, 7.236, 5.902], [10.338, 8.927, 2.851], [6.083, 6.189, 9.586], [8.567, 2.315, 5.457], [10.914, 5.607, 2.807], [2.502, 4.355, 0.552], [0.71, 4.117, 5.135], [3.68, 3.527, 3.732], [0.009, 9.212, 13.807], [6.973, 10.239, 8.151], [7.466, 7.162, 1.135], [13.128, 6.394, 11.252], [7.742, 8.436, 12.051], [7.567, 9.162, 0.896], [6.151, 0.287, 7.088], [0.791, 1.726, 13.123], [2.996, 1.712, 8.981], [0.472, 2.043, 2.33], [0.552, 1.414, 11.114], [12.663, 7.999, 4.903], [10.133, 1.408, 13.465], [11.794, 4.061, 5.602], [0.699, 5.472, 3.572], [6.388, 6.196, 5.948], [11.936, 0.314, 6.448], [2.058, 4.833, 11.475], [3.376, 2.421, 7.145], [14.071, 3.966, 8.643], [11.659, 1.341, 0.4]], "Se": [[3.342, 10.776, 8.858], [8.465, 2.033, 3.27], [12.815, 1.143, 10.593], [6.653, 11.258, 10.051], [9.252, 13.356, 4.478], [9.742, 12.489, 8.29], [8.117, 1.354, 0.098], [3.83, 13.735, 0.213], [12.203, 3.266, 9.495], [8.583, 8.706, 8.239], [5.514, 2.138, 10.103], [9.867, 11.058, 13.997], [9.717, 13.747, 10.239], [7.365, 13.604, 13.529], [3.013, 13.26, 8.965], [4.609, 2.01, 12.218], [5.994, 12.682, 0.748], [11.97, 12.739, 7.498], [1.318, 10.766, 6.071], [1.109, 13.315, 3.49], [0.078, 7.442, 6.109], [9.037, 4.785, 7.917], [7.852, 2.52, 10.926], [2.15, 0.353, 5.162], [5.382, 6.501, 1.277], [14.095, 11.942, 4.762], [4.563, 10.372, 10.763], [11.418, 8.906, 6.488], [11.502, 14.129, 4.336], [3.454, 9.722, 0.21], [5.042, 9.634, 5.388], [14.066, 12.182, 10.392], [0.806, 13.227, 8.404], [6.049, 13.676, 5.07], [9.21, 1.576, 9.345], [12.258, 13.531, 0.926], [5.615, 2.385, 6.803], [9.273, 11.192, 5.254], [11.241, 9.577, 11.012], [13.282, 9.715, 1.344], [8.434, 10.036, 3.054], [1.66, 7.221, 8.925], [1.253, 12.128, 11.989], [8.941, 5.769, 3.882], [11.554, 7.119, 8.027], [3.942, 14.03, 12.316], [6.808, 3.518, 2.517], [4.916, 6.129, 13.316], [13.485, 4.849, 0.018], [11.707, 3.665, 3.427], [1.746, 8.075, 0.128], [0.454, 9.205, 9.571], [3.561, 10.65, 2.339], [4.845, 2.263, 2.303], [4.305, 12.212, 5.322], [11.779, 12.309, 13.378], [1.708, 8.705, 5.031]]}}, "structure_relaxed_by_dft": {"cubic_cell_side_angstrom": 14.434, "positions_angstrom": {"Ge": [[12.775, 8.212, 9.944], [10.161, 8.167, 12.301], [0.551, 3.944, 1.688], [0.986, 3.83, 13.235], [11.304, 9.432, 0.962], [7.709, 6.722, 11.539], [7.587, 7.003, 8.146], [9.449, 4.412, 5.717], [0.464, 5.666, 10.162], [1.744, 2.205, 4.048]], "S": [[9.875, 6.217, 11.198], [10.893, 7.52, 14.299], [5.644, 10.528, 2.038], [7.103, 5.171, 13.035], [4.658, 8.014, 6.477], [10.777, 8.985, 3.095], [6.227, 6.579, 9.877], [8.361, 2.46, 5.372], [11.033, 5.419, 2.845], [2.444, 4.096, 0.469], [0.57, 3.841, 5.074], [3.619, 3.365, 3.694], [14.262, 9.006, 13.643], [6.786, 10.298, 8.362], [6.619, 7.444, 1.369], [13.307, 6.58, 11.396], [8.013, 8.805, 12.303], [6.443, 9.338, 0.59], [6.058, 0.358, 7.647], [0.599, 1.626, 12.906], [2.955, 1.693, 8.952], [0.487, 1.776, 2.245], [0.383, 1.506, 10.879], [12.767, 7.416, 5.071], [10.847, 1.895, 13.97], [11.653, 3.971, 5.797], [0.626, 5.224, 3.531], [6.355, 6.927, 6.26], [11.843, 0.053, 6.239], [1.998, 4.72, 11.473], [3.257, 2.435, 7.122], [14.04, 4.307, 8.572], [11.663, 1.036, 1.178]], "Se": [[2.875, 10.219, 10.918], [8.4, 2.136, 3.185], [12.738, 1.38, 10.246], [6.431, 11.619, 10.072], [9.093, 13.395, 4.112], [9.783, 12.399, 8.22], [8.682, 1.708, 14.297], [4.705, 13.561, 0.171], [12.207, 3.631, 9.544], [8.69, 9.098, 8.518], [5.895, 2.464, 10.426], [10.004, 11.239, 0.083], [9.77, 13.64, 10.167], [7.984, 14.202, 13.09], [2.906, 13.871, 8.7], [4.831, 2.116, 12.441], [7.029, 12.797, 0.201], [11.984, 12.598, 7.376], [1.022, 10.717, 6.157], [1.56, 13.058, 3.388], [0.153, 7.141, 6.23], [8.804, 4.944, 7.949], [8.272, 2.629, 10.856], [2.254, 0.133, 5.07], [4.751, 6.381, 0.998], [14.301, 11.871, 4.47], [5.036, 10.586, 11.705], [11.559, 8.7, 6.423], [11.397, 13.872, 4.179], [2.963, 10.093, 14.356], [4.882, 9.887, 5.213], [14.242, 12.329, 10.181], [0.731, 13.449, 8.136], [6.252, 13.2, 6.153], [9.36, 1.407, 9.241], [12.906, 13.668, 0.584], [5.504, 2.241, 6.685], [8.882, 11.243, 5.056], [11.548, 9.786, 11.244], [13.618, 9.868, 1.167], [8.699, 9.709, 3.332], [1.794, 7.328, 9.091], [1.555, 12.181, 11.618], [9.041, 5.815, 3.835], [11.362, 7.248, 8.254], [4.339, 14.189, 12.442], [6.631, 3.344, 2.23], [4.971, 5.652, 13.129], [13.514, 4.698, 14.408], [11.657, 3.483, 3.631], [1.722, 8.078, 14.156], [0.399, 9.262, 9.338], [3.489, 9.984, 2.222], [4.735, 2.003, 2.294], [4.197, 11.876, 6.232], [11.689, 12.52, 13.459], [1.676, 8.641, 5.265]]}}, "run_times": ["melt and quench on a learned NEP in LAMMPS, and an anneal on PET-MAD-S 1.6, 6 runs (100 atoms): 660 to 834 s each on 4 vCPUs (Intel Xeon).", "r²SCAN+rVV10 relaxation in VASP, 6 runs (100 atoms): 384 to 5,780 s each on 16 vCPUs (AMD EPYC, Intel Xeon).", "r²SCAN response to a field in VASP, 3 runs (100 atoms): 1,317 to 2,269 s each on 16 vCPUs (AMD EPYC, Intel Xeon).", "r²SCAN+rVV10 force constants in VASP, 3 runs (100 atoms): 550 to 756 s each on 16 vCPUs (AMD EPYC, Intel Xeon).", "r²SCAN+rVV10 elastic constants in VASP, 6 runs (100 atoms): 978 to 1,594 s each on 16 vCPUs (AMD EPYC).", "HSE06 levels in VASP, 4 runs (100 atoms): 236 to 313 s each on 16 vCPUs (AMD EPYC, Intel Xeon).", "r²SCAN optical spectrum in VASP, 4 runs (100 atoms): 496 to 1,413 s each on 16 vCPUs (AMD EPYC, Intel Xeon).", "r²SCAN response to a field in VASP, with no result: 3,800 s on 16 vCPUs (Intel Xeon)."]}